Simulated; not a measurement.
{"formula": "SrMgAu", "space_group": "P-62m", "property": "orbital make-up of the electronic states", "method": {"name": "r²SCAN, with Löwdin's projections of the states", "program": "our DFT code", "known_error": "In our tests on 61 crystals, our DFT code and VASP agreed within 0.05 eV on a centre and 1 point on a share nine times in ten, but another choice of orbitals often changes a share by 10 to 60% of itself, and typically moves a centre by 0.1 eV, or by 0.3 for an early metal's d and 0.7 for a metal's p."}, "notes": ["Our DFT code projects the states on free atoms' orbitals, made orthogonal by Löwdin's method, and our own script averages over energy, so counts and shares are approximate.", "A shell's centre is the mean energy of the middle 80% of its filled states, over all its element's atoms, and its marks are the means around their 10% and 90% points. Its count includes its share of the bonds, so a formally empty shell has one too.", "Energies are from the Fermi level, and states are counted down to −12 eV. A shell may have gaps between its marks, so its centre is a mean and needn't be a level. Weight in a distant band can pull a mark far out, and the centre too.", "Densities of states are of both spins, and are converged to about 5%, except beside narrow peaks and in dips. Those at the Fermi level are averaged over about 0.1 eV, so beside a steep edge they take in its tail.", "The empty d shell of Sr is projected on for the shares, and not for the counts.", "The d shell of Sr is wide enough to take in part of the neighbours' states, so its weight at the Fermi level can be too high.", "These states are calculated without spin–orbit coupling, which would split Au 5d."], "caution": "Some of these results are doubtful; see the notes after them.", "structure": {"cell": {"a": 7.876, "c": 4.431}, "sites": [["Sr", "3f", 0.4129, 0, 0], ["Mg", "3g", 0.7662, 0, 0.5], ["Au", "1a", 0, 0, 0], ["Au", "2d", "1/3", "2/3", 0.5]], "relaxed_in": "r²SCAN", "starting_structure": "a calculated one from the Alexandria database"}, "values": {"filled_shells": {"Au 5d": {"electrons_per_atom": 9.9, "centre_eV": -4.85, "lower_mark_eV": -5.2, "upper_mark_eV": -4.6}}, "states_at_the_fermi_level_per_eV_per_atom": 0.62, "mean_states_per_eV_per_atom_in_ranges_from_the_fermi_level": {"−1.5 to 0 eV": 0.37, "−0.3 to 0 eV": 0.49, "0 to 0.3 eV": 0.74, "0 to 1.5 eV": 0.59}, "shares_at_the_fermi_level_percent": {"Sr 4d": 46, "Au 5d": 3, "the rest": 51}, "states_at_the_fermi_level_per_eV_per_atom_of_its_element": {"Sr 4d": 0.86, "Au 5d": 0.049}}, "ground_state": {"method": "r²SCAN", "program": "our DFT code", "energy_above_hull_meV_per_atom": 17, "magnetic_order": "none"}, "notes_on_the_results": {"notes": ["Within 1.5 eV of the Fermi level the density of states, per eV and atom and averaged over about 0.1 eV, is highest (0.82) at +0.25 eV. It stays above half of that from −0.23 to +1.13 eV. Within 1.5 eV of the Fermi level it is lowest (0.20) at −1.05 eV.", "The rest of the states lies in shells that aren't named, such as most elements' outer s, or in no orbital, as between the atoms. At the Fermi level it is so large that the named shells are a poor description. Most metals' empty p shells aren't projected on, so their neighbours' counts and shares take in part of that weight.", "The remaining notes are on the crystal's structure and ground state.", "The crystal lies 17 meV per atom above another structure of this formula, one from OQMD in space group Pnma."]}, "run_times": {"this_property": ["Our DFT code, r²SCAN single point with density of states, 2 runs (9 atoms, 200 k-points, 1,500-point k-mesh for the density of states): 37 to 38 s each on 16 vCPUs (Intel Xeon).", "Of these, the runs added for the analysis of the shells (methods run: r²SCAN) used 10 vCPU-minutes.", "Of these, the runs added for the analysis of the Fermi level (methods run: r²SCAN) used 9.9 vCPU-minutes.", "A calculation may also rest on runs that weren't added for it."]}}